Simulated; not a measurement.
{"material": "amorphous GaNdO₃ on InGaAs₂", "family": "amorphous insulators on silicon, germanium and other cubic channels", "design": {"channel": "InGaAs2", "host": "Ga", "guest": "Nd", "share": 0.5, "nitrogen": 0}, "what": "one periodic stack of amorphous GaNdO₃ and InGaAs₂(001), with two interfaces", "formula": "Ga53In24Nd29As40O99", "method": "A stack is periodic, with two abrupt interfaces on InGaAs₂(001), and has no native oxide, interlayer, hydrogen or fixed charge. Both of the channel's faces end in Ga and In. The insulator has just enough extra anions to take the electrons of the faces' cut bonds. The channel is an unstrained, ordered cell of eight atoms, and not a random alloy. The insulator was melted and quenched between the faces by the learned potential PET-MAD, with every mass set to 25 u, under restraints that keep the channel whole, its back bonds free of anions, the anions apart and the film unpolarised. Then r²SCAN relaxed it for up to about eight steps at one k-point, with the channel's inner planes held, and lined up the two sides by the potentials at their atoms. The insulator's edges are medians over 6 cells of the glass alone, which PET-MAD quenched and r²SCAN relaxed. They are from PBE0 with 1/ε∞ of exact exchange, in one snapshot of PET-MAD's zero-point and 300 K vibrations. The channel's edges are HSE06's at r²SCAN's lattice, with the valence edge raised as spin–orbit coupling raises r²SCAN's. The code is our DFT code, but for the channel's lattice and spin–orbit shift and the glass's ε∞, which are VASP's.", "check_against_measurements": {"summary": "This method failed its check, against internal photoemission from one group on 12 channels and photoemission from seven groups on silicon. Between channels, a change in the insulator's conduction edge over the channel's valence edge was 0.68 eV off (root mean square), where 0.5 was allowed and predicting no change gives 0.70. A change of insulator was 0.69 eV off for electrons, against 0.64, and 0.87 for holes, against 0.92. Without silica, both were about twice as far off as predicting no change. Against internal photoemission, the conduction edges of insulators other than silica lay 0.5 eV too low on silicon, on average, and 0.5 eV too high on germanium. Barriers for holes were 0.7 eV too high on average, and Al₂O₃'s and HfO₂'s on silicon 0.9 to 2.3 eV too high. Nine of the alloy channels weren't compared, SiGe among them. The channel's gap, which the barrier for electrons subtracts, is unchecked, as are the density, the permittivity and the bonds.", "properties": {}}, "known_limit": "Where our DFT code holds a lanthanide's 4f shell in the core, it uses pslibrary's PAW files with an added f projector. That projector was set by agreement with VASP, so a repeat in VASP isn't wholly independent.", "caveats": ["The potential feels no long-range field, and it sets where the ions near the interface end up, and so the interface's dipole. Melting eight pairs again in r²SCAN moved their mean barriers by up to 0.7 eV, and the standard errors leave that out.", "A stack has a gap if r²SCAN gives it over 0.3 eV at its one k-point. The others are averaged in, and the mean is unsound if they are the majority.", "The learned potential treated Nd as La. DFT has Nd with its 4f shell in the core, so the edges leave out any 4f levels.", "By our own rule, a cell is partly crystallised if its cations' strongest Bragg peak is over half a perfect crystal's. Glassy ones have 0.15 to 0.4 of it, and some lie between.", "The hybrid's gaps of these glasses can miss those of real films by about 2 eV either way. Silica's is 9.9 eV against a measured 8.9 (Afanas'ev and Stesmans, 2000)."], "this_stack": {"electron_barrier_ev": 2.123, "hole_barrier_ev": 2.52, "r2scan_gap_at_one_k_point_ev": 1.313}, "mean_of_all_stacks": {"electron_barrier_ev": 2.08, "hole_barrier_ev": 2.563, "percent_with_a_gap": 100.0}, "partly_crystallised": false, "strongest_bragg_peak_of_the_cations": 0.199, "mean_atom_of_the_channel_faces": {"bonds_to_insulator_anions": 2.25, "bonds_to_insulator_cations": 0.062, "bonds_along_the_face": 0.0, "share_with_under_four_bonds": 0.062}, "largest_force_left_ev_angstrom": 0.443, "quench_ps": 13.8, "structure_from_learned_potential": {"lattice_angstrom": [[11.782, 0.0, 0.0], [0.0, 11.782, 0.0], [0.0, 0.0, 33.78]], "sites_fractional": [["Ga", 0.0068, 0.9815, 0.437], ["In", 0.2997, 0.2965, 0.4355], ["Ga", 0.0229, 0.4987, 0.4456], ["In", 0.296, 0.7688, 0.4429], ["Ga", 0.4928, 0.0499, 0.4488], ["In", 0.7177, 0.2164, 0.4351], ["Ga", 0.5195, 0.4975, 0.4341], ["In", 0.7017, 0.7064, 0.425], ["As", 0.1243, 0.3821, 0.3958], ["As", 0.3905, 0.1374, 0.3925], ["As", 0.1247, 0.86, 0.394], ["As", 0.3941, 0.6267, 0.3936], ["As", 0.6248, 0.37, 0.3883], ["As", 0.8932, 0.1254, 0.3974], ["As", 0.6009, 0.8799, 0.3952], ["As", 0.8929, 0.6201, 0.3997], ["Ga", 0.0015, 0.2519, 0.3508], ["In", 0.2483, 0.9991, 0.3507], ["Ga", 0.0021, 0.7503, 0.3496], ["In", 0.2526, 0.5069, 0.3492], ["Ga", 0.5033, 0.2538, 0.3464], ["In", 0.751, 0.9971, 0.352], ["Ga", 0.5042, 0.753, 0.348], ["In", 0.759, 0.5031, 0.3488], ["As", 0.1151, 0.125, 0.3052], ["As", 0.385, 0.375, 0.3052], ["As", 0.1151, 0.625, 0.3052], ["As", 0.385, 0.875, 0.3052], ["As", 0.6151, 0.125, 0.3052], ["As", 0.885, 0.375, 0.3052], ["As", 0.6151, 0.625, 0.3052], ["As", 0.885, 0.875, 0.3052], ["Ga", 0.0, 0.0, 0.2616], ["In", 0.25, 0.25, 0.2616], ["Ga", 0.0, 0.5, 0.2616], ["In", 0.25, 0.75, 0.2616], ["Ga", 0.5, 0.0, 0.2616], ["In", 0.75, 0.25, 0.2616], ["Ga", 0.5, 0.5, 0.2616], ["In", 0.75, 0.75, 0.2616], ["As", 0.1151, 0.375, 0.218], ["As", 0.385, 0.125, 0.218], ["As", 0.1151, 0.875, 0.218], ["As", 0.385, 0.625, 0.218], ["As", 0.6151, 0.375, 0.218], ["As", 0.885, 0.125, 0.218], ["As", 0.6151, 0.875, 0.218], ["As", 0.885, 0.625, 0.218], ["Ga", 0.0, 0.25, 0.1744], ["In", 0.25, 0.0, 0.1744], ["Ga", 0.0, 0.75, 0.1744], ["In", 0.25, 0.5, 0.1744], ["Ga", 0.5, 0.25, 0.1744], ["In", 0.75, 0.0, 0.1744], ["Ga", 0.5, 0.75, 0.1744], ["In", 0.75, 0.5, 0.1744], ["As", 0.1151, 0.125, 0.1308], ["As", 0.385, 0.375, 0.1308], ["As", 0.1151, 0.625, 0.1308], ["As", 0.385, 0.875, 0.1308], ["As", 0.6151, 0.125, 0.1308], ["As", 0.885, 0.375, 0.1308], ["As", 0.6151, 0.625, 0.1308], ["As", 0.885, 0.875, 0.1308], ["Ga", 0.9951, 0.0076, 0.0873], ["In", 0.2514, 0.2434, 0.0844], ["Ga", 0.0133, 0.4919, 0.0843], ["In", 0.2519, 0.7449, 0.0882], ["Ga", 0.5006, 0.0007, 0.0871], ["In", 0.7546, 0.2483, 0.0871], ["Ga", 0.5036, 0.4968, 0.0899], ["In", 0.7607, 0.7469, 0.0847], ["As", 0.1094, 0.357, 0.0375], ["As", 0.3746, 0.1007, 0.041], ["As", 0.1106, 0.8745, 0.0463], ["As", 0.39, 0.6121, 0.0456], ["As", 0.6206, 0.3777, 0.0432], ["As", 0.8673, 0.1137, 0.0402], ["As", 0.6307, 0.8899, 0.0448], ["As", 0.9023, 0.6214, 0.0378], ["Ga", 0.957, 0.2014, 0.9831], ["In", 0.2725, 0.8819, 0.995], ["Ga", 0.0194, 0.7574, 0.995], ["In", 0.2879, 0.447, 0.0053], ["Ga", 0.5028, 0.2356, 0.0093], ["In", 0.7079, 0.0325, 0.9845], ["Ga", 0.5292, 0.7372, 0.0139], ["In", 0.7386, 0.5202, 0.9993], ["O", 0.216, 0.2992, 0.4886], ["O", 0.5502, 0.968, 0.8024], ["O", 0.9062, 0.5191, 0.7203], ["O", 0.5524, 0.7055, 0.911], ["Nd", 0.2358, 0.8374, 0.7242], ["Ga", 0.0293, 0.4859, 0.5319], ["O", 0.2223, 0.1018, 0.6285], ["O", 0.6572, 0.5541, 0.7299], ["O", 0.1387, 0.716, 0.5585], ["O", 0.0791, 0.5498, 0.9196], ["O", 0.1771, 0.83, 0.4867], ["O", 0.4402, 0.3856, 0.4615], ["Nd", 0.8005, 0.6608, 0.5988], ["Nd", 0.1047, 0.3243, 0.9113], ["O", 0.4325, 0.9342, 0.8961], ["Nd", 0.0431, 0.7754, 0.8024], ["Ga", 0.2305, 0.2617, 0.6205], ["O", 0.167, 0.7345, 0.9725], ["O", 0.4825, 0.1037, 0.5854], ["O", 0.0256, 0.9952, 0.8019], ["O", 0.1233, 0.0624, 0.4649], ["Nd", 0.4767, 0.1325, 0.7551], ["Nd", 0.2851, 0.5659, 0.8183], ["O", 0.0052, 0.1683, 0.8764], ["Nd", 0.9867, 0.7769, 0.5168], ["O", 0.9654, 0.4058, 0.4869], ["O", 0.0417, 0.7999, 0.7367], ["O", 0.9256, 0.3256, 0.9491], ["O", 0.1327, 0.6115, 0.6752], ["Nd", 0.2428, 0.4538, 0.6948], ["O", 0.4505, 0.5298, 0.8655], ["O", 0.8413, 0.0267, 0.8738], ["O", 0.6503, 0.0575, 0.7351], ["O", 0.5951, 0.2879, 0.6376], ["O", 0.6497, 0.0618, 0.4569], ["Ga", 0.5205, 0.3039, 0.5047], ["Ga", 0.2737, 0.3602, 0.5342], ["O", 0.7029, 0.8196, 0.8536], ["O", 0.742, 0.5072, 0.9354], ["O", 0.2677, 0.6968, 0.8883], ["O", 0.5153, 0.7859, 0.7495], ["O", 0.084, 0.6005, 0.4842], ["Ga", 0.2388, 0.9731, 0.4855], ["Ga", 0.5168, 0.4699, 0.7366], ["Ga", 0.9111, 0.0759, 0.8268], ["O", 0.4687, 0.3047, 0.8863], ["O", 0.3771, 0.9383, 0.4602], ["Ga", 0.8582, 0.1647, 0.901], ["O", 0.7525, 0.2749, 0.889], ["O", 0.4744, 0.1505, 0.4965], ["O", 0.6408, 0.6654, 0.9843], ["Nd", 0.5433, 0.7008, 0.6852], ["O", 0.4265, 0.6472, 0.5869], ["Nd", 0.5222, 0.4688, 0.5975], ["O", 0.2965, 0.0371, 0.5313], ["O", 0.6572, 0.565, 0.5562], ["O", 0.9736, 0.0799, 0.6591], ["O", 0.2444, 0.9824, 0.9466], ["O", 0.937, 0.824, 0.9548], ["Ga", 0.61, 0.194, 0.5932], ["Nd", 0.7449, 0.3973, 0.6787], ["O", 0.6563, 0.9157, 0.9359], ["O", 0.4025, 0.3215, 0.9758], ["Ga", 0.3154, 0.8384, 0.8748], ["O", 0.9218, 0.5225, 0.6345], ["Nd", 0.205, 0.0705, 0.8208], ["O", 0.162, 0.0281, 0.7133], ["O", 0.4703, 0.4632, 0.7875], ["O", 0.1966, 0.4451, 0.7658], ["Nd", 0.6158, 0.3942, 0.8281], ["Ga", 0.9831, 0.3867, 0.6198], ["O", 0.0904, 0.1635, 0.9569], ["Nd", 0.4456, 0.9659, 0.6388], ["O", 0.4193, 0.5436, 0.7017], ["O", 0.1167, 0.3464, 0.6452], ["O", 0.8037, 0.4518, 0.7951], ["O", 0.8577, 0.0987, 0.9509], ["O", 0.9783, 0.3585, 0.5652], ["O", 0.8129, 0.2089, 0.7196], ["O", 0.2072, 0.255, 0.5676], ["O", 0.3657, 0.7984, 0.6704], ["O", 0.0994, 0.8653, 0.6585], ["Nd", 0.6477, 0.0006, 0.8584], ["O", 0.4753, 0.1142, 0.6822], ["Nd", 0.7528, 0.9885, 0.5162], ["Ga", 0.4423, 0.8597, 0.79], ["Ga", 0.9657, 0.8433, 0.691], ["O", 0.1843, 0.9168, 0.8639], ["O", 0.6543, 0.5956, 0.8399], ["Ga", 0.119, 0.0223, 0.6608], ["O", 0.7241, 0.0881, 0.601], ["O", 0.9117, 0.5834, 0.5456], ["O", 0.4208, 0.7686, 0.8351], ["Ga", 0.8279, 0.3949, 0.9132], ["Nd", 0.7766, 0.4125, 0.5274], ["O", 0.89, 0.2086, 0.7967], ["O", 0.4325, 0.8185, 0.9774], ["O", 0.4243, 0.3797, 0.5414], ["O", 0.3042, 0.5191, 0.9483], ["Nd", 0.7327, 0.0557, 0.6738], ["O", 0.9108, 0.9232, 0.4755], ["Nd", 0.2378, 0.727, 0.6179], ["O", 0.3564, 0.3373, 0.6417], ["O", 0.5696, 0.1407, 0.9705], ["O", 0.3482, 0.6687, 0.4961], ["O", 0.3343, 0.2793, 0.7233], ["Nd", 0.3757, 0.1249, 0.9373], ["O", 0.3478, 0.228, 0.8072], ["O", 0.6242, 0.2223, 0.7952], ["Nd", 0.5171, 0.706, 0.5294], ["O", 0.2206, 0.397, 0.8553], ["O", 0.1876, 0.4927, 0.5434], ["Nd", 0.7657, 0.7416, 0.928], ["Ga", 0.3367, 0.2932, 0.8578], ["Ga", 0.7949, 0.5622, 0.7569], ["O", 0.6145, 0.8844, 0.6659], ["O", 0.5485, 0.9139, 0.5312], ["Nd", 0.0624, 0.9925, 0.9233], ["Ga", 0.2536, 0.2993, 0.7688], ["Ga", 0.4556, 0.0394, 0.5362], ["O", 0.9389, 0.4238, 0.8735], ["O", 0.0666, 0.5809, 0.8255], ["Ga", 0.5257, 0.6675, 0.859], ["O", 0.2588, 0.1768, 0.8856], ["O", 0.6659, 0.3253, 0.4812], ["Ga", 0.773, 0.6917, 0.8341], ["Ga", 0.2122, 0.6383, 0.5186], ["O", 0.2223, 0.735, 0.7849], ["O", 0.6582, 0.5559, 0.6419], ["O", 0.8612, 0.1523, 0.5262], ["O", 0.1188, 0.2218, 0.7784], ["Nd", 0.9138, 0.1426, 0.5948], ["O", 0.8903, 0.7279, 0.6663], ["O", 0.3294, 0.9634, 0.7765], ["Ga", 0.2112, 0.0224, 0.5775], ["O", 0.888, 0.6821, 0.8718], ["O", 0.8591, 0.2971, 0.634], ["O", 0.0666, 0.0437, 0.5609], ["Ga", 0.5134, 0.8452, 0.9317], ["O", 0.8588, 0.9426, 0.7128], ["Ga", 0.9993, 0.5711, 0.8744], ["Ga", 0.2052, 0.6337, 0.9324], ["Ga", 0.9766, 0.6002, 0.679], ["Nd", 0.9914, 0.108, 0.7354], ["Nd", 0.0546, 0.1983, 0.5102], ["Nd", 0.9919, 0.3875, 0.8013], ["Nd", 0.4846, 0.4698, 0.9276], ["Ga", 0.468, 0.2681, 0.6737], ["O", 0.5617, 0.335, 0.7129], ["O", 0.7792, 0.0223, 0.7987], ["O", 0.8224, 0.8237, 0.5525], ["O", 0.824, 0.7038, 0.7826], ["O", 0.6041, 0.6053, 0.4636], ["O", 0.2909, 0.9026, 0.5982], ["Ga", 0.7475, 0.165, 0.7684], ["O", 0.6276, 0.3079, 0.5567], ["Nd", 0.7023, 0.8809, 0.759]]}, "structure_after_r2scan": {"lattice_angstrom": [[11.782, 0.0, 0.0], [0.0, 11.782, 0.0], [0.0, 0.0, 33.78]], "sites_fractional": [["Ga", 0.9979, 0.9776, 0.4387], ["In", 0.2858, 0.2949, 0.4388], ["Ga", 0.011, 0.4992, 0.4464], ["In", 0.2837, 0.7724, 0.4462], ["Ga", 0.4812, 0.0514, 0.452], ["In", 0.7078, 0.2133, 0.4372], ["Ga", 0.5166, 0.491, 0.4346], ["In", 0.6995, 0.7021, 0.4267], ["As", 0.1169, 0.3819, 0.3968], ["As", 0.3849, 0.1397, 0.3945], ["As", 0.1203, 0.8611, 0.3947], ["As", 0.3897, 0.6286, 0.3964], ["As", 0.6214, 0.3663, 0.3884], ["As", 0.8861, 0.1244, 0.3989], ["As", 0.5978, 0.8733, 0.3957], ["As", 0.8905, 0.6217, 0.3992], ["Ga", 0.9983, 0.2494, 0.3518], ["In", 0.2482, 0.9997, 0.352], ["Ga", 0.0017, 0.7504, 0.3497], ["In", 0.2514, 0.5061, 0.3511], ["Ga", 0.4995, 0.2511, 0.3471], ["In", 0.7479, 0.9937, 0.3532], ["Ga", 0.5001, 0.7487, 0.3489], ["In", 0.7567, 0.5009, 0.3495], ["As", 0.1151, 0.125, 0.3052], ["As", 0.385, 0.375, 0.3052], ["As", 0.1151, 0.625, 0.3052], ["As", 0.385, 0.875, 0.3052], ["As", 0.6151, 0.125, 0.3052], ["As", 0.885, 0.375, 0.3052], ["As", 0.6151, 0.625, 0.3052], ["As", 0.885, 0.875, 0.3052], ["Ga", 0.0, 0.0, 0.2616], ["In", 0.25, 0.25, 0.2616], ["Ga", 0.0, 0.5, 0.2616], ["In", 0.25, 0.75, 0.2616], ["Ga", 0.5, 0.0, 0.2616], ["In", 0.75, 0.25, 0.2616], ["Ga", 0.5, 0.5, 0.2616], ["In", 0.75, 0.75, 0.2616], ["As", 0.1151, 0.375, 0.218], ["As", 0.385, 0.125, 0.218], ["As", 0.1151, 0.875, 0.218], ["As", 0.385, 0.625, 0.218], ["As", 0.6151, 0.375, 0.218], ["As", 0.885, 0.125, 0.218], ["As", 0.6151, 0.875, 0.218], ["As", 0.885, 0.625, 0.218], ["Ga", 0.0, 0.25, 0.1744], ["In", 0.25, 0.0, 0.1744], ["Ga", 0.0, 0.75, 0.1744], ["In", 0.25, 0.5, 0.1744], ["Ga", 0.5, 0.25, 0.1744], ["In", 0.75, 0.0, 0.1744], ["Ga", 0.5, 0.75, 0.1744], ["In", 0.75, 0.5, 0.1744], ["As", 0.1151, 0.125, 0.1308], ["As", 0.385, 0.375, 0.1308], ["As", 0.1151, 0.625, 0.1308], ["As", 0.385, 0.875, 0.1308], ["As", 0.6151, 0.125, 0.1308], ["As", 0.885, 0.375, 0.1308], ["As", 0.6151, 0.625, 0.1308], ["As", 0.885, 0.875, 0.1308], ["Ga", 0.9922, 0.0103, 0.0871], ["In", 0.249, 0.2444, 0.0837], ["Ga", 0.0094, 0.4939, 0.0839], ["In", 0.2505, 0.7449, 0.0878], ["Ga", 0.4964, 0.0045, 0.0856], ["In", 0.7528, 0.2494, 0.0859], ["Ga", 0.5019, 0.4966, 0.0885], ["In", 0.7561, 0.7506, 0.0847], ["As", 0.1048, 0.358, 0.0367], ["As", 0.3669, 0.1021, 0.0389], ["As", 0.1059, 0.8734, 0.0472], ["As", 0.3854, 0.6106, 0.0437], ["As", 0.6129, 0.3732, 0.041], ["As", 0.8685, 0.1162, 0.0382], ["As", 0.6282, 0.8936, 0.0432], ["As", 0.8938, 0.623, 0.0376], ["Ga", 0.9672, 0.2057, 0.9814], ["In", 0.2582, 0.8711, 0.9925], ["Ga", 0.0087, 0.7588, 0.9956], ["In", 0.2802, 0.4474, 0.0015], ["Ga", 0.4924, 0.2368, 0.0036], ["In", 0.7029, 0.0381, 0.9819], ["Ga", 0.5213, 0.7413, 0.0131], ["In", 0.728, 0.5212, 0.9992], ["O", 0.2008, 0.2933, 0.4919], ["O", 0.519, 0.0033, 0.8069], ["O", 0.8764, 0.5421, 0.713], ["O", 0.5471, 0.7241, 0.9085], ["Nd", 0.2077, 0.8595, 0.7245], ["Ga", 0.0101, 0.4847, 0.5321], ["O", 0.2081, 0.1299, 0.6371], ["O", 0.6322, 0.5912, 0.7295], ["O", 0.1272, 0.7173, 0.56], ["O", 0.0578, 0.5538, 0.9164], ["O", 0.16, 0.8374, 0.4879], ["O", 0.4287, 0.3855, 0.462], ["Nd", 0.7838, 0.6717, 0.5973], ["Nd", 0.0934, 0.3328, 0.9048], ["O", 0.4153, 0.9533, 0.9002], ["Nd", 0.0177, 0.7887, 0.7984], ["Ga", 0.2161, 0.2875, 0.6265], ["O", 0.1556, 0.7219, 0.9754], ["O", 0.4703, 0.1178, 0.5876], ["O", 0.9992, 0.0099, 0.799], ["O", 0.1034, 0.065, 0.4685], ["Nd", 0.4554, 0.1502, 0.7562], ["Nd", 0.2564, 0.5861, 0.8169], ["O", 0.9959, 0.1763, 0.8728], ["Nd", 0.9772, 0.7701, 0.5169], ["O", 0.9452, 0.4076, 0.4867], ["O", 0.0178, 0.8027, 0.7334], ["O", 0.9204, 0.319, 0.9435], ["O", 0.117, 0.6394, 0.6727], ["Nd", 0.2241, 0.4867, 0.6943], ["O", 0.4134, 0.5657, 0.864], ["O", 0.8316, 0.0357, 0.8744], ["O", 0.6264, 0.0711, 0.7377], ["O", 0.5675, 0.3188, 0.6379], ["O", 0.6389, 0.0585, 0.4578], ["Ga", 0.5085, 0.3096, 0.5066], ["Ga", 0.2625, 0.3572, 0.5362], ["O", 0.6778, 0.842, 0.8387], ["O", 0.7441, 0.5185, 0.9352], ["O", 0.2336, 0.7216, 0.8888], ["O", 0.5, 0.8193, 0.7517], ["O", 0.0719, 0.6005, 0.4854], ["Ga", 0.2237, 0.9796, 0.4888], ["Ga", 0.493, 0.5061, 0.7354], ["Ga", 0.8914, 0.0956, 0.8268], ["O", 0.4629, 0.3433, 0.8743], ["O", 0.3623, 0.9429, 0.4624], ["Ga", 0.8535, 0.1747, 0.9025], ["O", 0.7407, 0.2768, 0.8908], ["O", 0.4658, 0.1553, 0.4983], ["O", 0.6322, 0.6675, 0.9833], ["Nd", 0.5171, 0.7361, 0.6874], ["O", 0.4033, 0.6684, 0.5913], ["Nd", 0.5051, 0.4873, 0.5987], ["O", 0.2851, 0.0479, 0.5328], ["O", 0.6323, 0.5864, 0.5548], ["O", 0.9477, 0.0988, 0.6602], ["O", 0.2193, 0.9637, 0.9431], ["O", 0.93, 0.8255, 0.9541], ["Ga", 0.5924, 0.2173, 0.5964], ["Nd", 0.7179, 0.4207, 0.6778], ["O", 0.653, 0.9203, 0.9337], ["O", 0.3917, 0.324, 0.9707], ["Ga", 0.29, 0.8628, 0.8783], ["O", 0.9204, 0.5541, 0.6275], ["Nd", 0.1778, 0.0896, 0.8171], ["O", 0.1301, 0.0437, 0.7162], ["O", 0.4376, 0.4941, 0.7855], ["O", 0.1713, 0.4663, 0.763], ["Nd", 0.5836, 0.4224, 0.8219], ["Ga", 0.9675, 0.4096, 0.6196], ["O", 0.0988, 0.1698, 0.9522], ["Nd", 0.4173, 0.9992, 0.6434], ["O", 0.3939, 0.5792, 0.7014], ["O", 0.1005, 0.3761, 0.6467], ["O", 0.7835, 0.473, 0.7903], ["O", 0.8668, 0.0967, 0.9505], ["O", 0.9649, 0.3596, 0.5659], ["O", 0.787, 0.2226, 0.7189], ["O", 0.2166, 0.252, 0.5738], ["O", 0.342, 0.8286, 0.6738], ["O", 0.0788, 0.8881, 0.6591], ["Nd", 0.6348, 0.0142, 0.861], ["O", 0.4575, 0.1449, 0.6849], ["Nd", 0.7466, 0.9816, 0.5146], ["Ga", 0.4191, 0.8897, 0.792], ["Ga", 0.9418, 0.8624, 0.6904], ["O", 0.164, 0.9453, 0.863], ["O", 0.6282, 0.6132, 0.839], ["Ga", 0.0953, 0.0452, 0.6626], ["O", 0.7058, 0.1168, 0.6096], ["O", 0.8916, 0.5867, 0.5425], ["O", 0.3953, 0.7975, 0.8367], ["Ga", 0.8175, 0.4004, 0.9112], ["Nd", 0.7467, 0.4414, 0.5237], ["O", 0.8706, 0.2278, 0.7953], ["O", 0.4244, 0.8218, 0.9768], ["O", 0.4121, 0.3876, 0.5426], ["O", 0.2818, 0.5175, 0.9435], ["Nd", 0.7117, 0.063, 0.6772], ["O", 0.8982, 0.9122, 0.4746], ["Nd", 0.2178, 0.7628, 0.6191], ["O", 0.3385, 0.3746, 0.6439], ["O", 0.5569, 0.1367, 0.9669], ["O", 0.334, 0.6717, 0.4988], ["O", 0.3145, 0.3056, 0.7214], ["Nd", 0.3327, 0.1206, 0.9389], ["O", 0.3203, 0.2414, 0.8034], ["O", 0.5962, 0.2548, 0.79], ["Nd", 0.4924, 0.7236, 0.5352], ["O", 0.2019, 0.4109, 0.8512], ["O", 0.1696, 0.4868, 0.5439], ["Nd", 0.7553, 0.7396, 0.9321], ["Ga", 0.3233, 0.3108, 0.8532], ["Ga", 0.7759, 0.5866, 0.7531], ["O", 0.5835, 0.9094, 0.6643], ["O", 0.5355, 0.9216, 0.5333], ["Nd", 0.0379, 0.9948, 0.9202], ["Ga", 0.2275, 0.3194, 0.7657], ["Ga", 0.4438, 0.0483, 0.5393], ["O", 0.9227, 0.4305, 0.8694], ["O", 0.0409, 0.5999, 0.8239], ["Ga", 0.502, 0.693, 0.8573], ["O", 0.2535, 0.1985, 0.8843], ["O", 0.6518, 0.3258, 0.4814], ["Ga", 0.75, 0.7049, 0.8322], ["Ga", 0.2005, 0.6325, 0.5221], ["O", 0.199, 0.7532, 0.7836], ["O", 0.6434, 0.5724, 0.64], ["O", 0.8439, 0.1411, 0.5281], ["O", 0.0925, 0.2428, 0.7758], ["Nd", 0.8881, 0.1697, 0.5976], ["O", 0.8704, 0.7521, 0.6614], ["O", 0.3033, 0.986, 0.7748], ["Ga", 0.2023, 0.0748, 0.58], ["O", 0.8576, 0.6914, 0.8725], ["O", 0.8412, 0.3289, 0.6351], ["O", 0.0526, 0.0866, 0.5659], ["Ga", 0.5049, 0.8599, 0.9318], ["O", 0.8373, 0.9562, 0.7166], ["Ga", 0.974, 0.5827, 0.8724], ["Ga", 0.1836, 0.6366, 0.9302], ["Ga", 0.9596, 0.6261, 0.675], ["Nd", 0.9613, 0.1258, 0.7364], ["Nd", 0.0261, 0.2019, 0.5106], ["Nd", 0.9669, 0.4039, 0.7992], ["Nd", 0.4605, 0.4843, 0.9214], ["Ga", 0.4445, 0.2993, 0.6771], ["O", 0.5429, 0.3737, 0.7122], ["O", 0.7489, 0.0548, 0.803], ["O", 0.8146, 0.8249, 0.552], ["O", 0.8099, 0.7222, 0.7815], ["O", 0.6147, 0.5869, 0.4634], ["O", 0.2679, 0.9407, 0.6013], ["Ga", 0.7211, 0.1868, 0.7682], ["O", 0.6195, 0.3286, 0.5588], ["Nd", 0.6801, 0.9034, 0.7672]]}, "definitions": "The barrier for holes is the channel's valence edge less the insulator's, and that for electrons is the insulator's conduction edge less the channel's. By our own rule, the glass's valence edge passes over one filled level for every 20 anions, which in oxides usually puts it 0.2 to 0.7 eV under the highest, and with nitrogen can put it further. Its conduction edge passes over up to as many empty levels that are spread over fewer than ten atoms.", "run_times": ["r²SCAN and HSE06 on the channel's crystal in our DFT code (8 atoms): 279 s on 16 vCPUs (AMD EPYC).", "melt, quench and vibrations of the glass with PET-MAD, 6 runs (105 atoms): 993 to 2,172 s each on 4 vCPUs (AMD EPYC, Intel Xeon).", "r²SCAN relaxation of the glass in our DFT code, 6 runs (105 atoms): 308 to 794 s each on 16 vCPUs (AMD EPYC, Intel Xeon).", "levels of the glass in our DFT code, once with HSE06 and twice with dielectric-dependent PBE0, 6 runs (105 atoms): 303 to 572 s each on 16 vCPUs (AMD EPYC, Intel Xeon).", "melt and quench of the insulator on the channel with PET-MAD, 10 runs (245 atoms): 1,145 to 1,378 s each on 16 vCPUs (AMD EPYC).", "r²SCAN relaxation of the stack in our DFT code, 10 runs (245 atoms): 418 to 848 s each on 16 vCPUs (AMD EPYC, Intel Xeon)."]}